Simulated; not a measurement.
{"formula": "AlVO4", "space_group": "I-4", "property": "Bader charges", "method": {"name": "r²SCAN, with Bader's analysis of the density", "program": "our DFT code", "known_error": "In our tests on over 100 crystals, our DFT code's and VASP's mean charges of an element differed by 0.01 e in the median, and by about 0.3 e at most, in perchlorates, where our DFT code's match a calculation with all the electrons."}, "notes": ["A Bader charge is not an oxidation state: in a salt it's usually smaller, and in an alloy it also counts how the atoms share the space.", "Our own script averages the atoms' charges, and gives any maximum of the density on a bond between two like atoms of a non-metal or metalloid to those atoms.", "The remaining notes are on the crystal's structure and ground state.", "In our tests on thirteen oxides of pentavalent V, the gap in r²SCAN was from 13% narrower than the measured one to 30% wider, and more often wider."], "caution": "The crystal's structure or ground state is in some doubt; see the notes after the results.", "values": {"mean_charges_e": {"Al": 2.59, "V": 2.37, "O": -1.24}, "mean_basin_volumes_Å3": {"Al": 3.6, "V": 7.6, "O": 19.8}}, "structure": {"cell": {"a": 5.547, "c": 7.937}, "sites": [["Al", "2a", 0, 0, 0], ["V", "2c", 0, 0.5, 0.25], ["O", "8g", 0.0438, 0.2536, 0.1267]], "relaxed_in": "r²SCAN", "starting_structure": "a calculated one from the Open Quantum Materials Database"}, "ground_state": {"method": "r²SCAN", "program": "our DFT code", "energy_above_hull_meV_per_atom": 40, "magnetic_order": "none"}, "notes_on_the_results": {"notes": ["The basins leave out 26% of the cell, where the density is under 0.001 electrons per bohr³.", "The remaining notes are on the crystal's structure and ground state.", "The crystal's relaxation moved far from the starting structure.", "The crystal lies 40 meV per atom above another structure of this formula, one from the Materials Project in space group P-1."]}, "run_times": {"this_property": ["Our DFT code, r²SCAN single point with Bader charges (6 atoms, 300 k-points): 8 s on 4 vCPUs (AMD EPYC)."]}}